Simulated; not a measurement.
{"material": "amorphous B₆₅Al₃₅ oxide", "family": "silicate glasses and oxynitrides", "design": {"base": "Al", "second": "B", "second_percent": 65, "third": null, "third_percent": 0, "fourth": null, "fourth_percent": 0, "nitrogen": 0}, "nominal_atomic_percent": {"Al": 14.0, "B": 26.0, "O": 60.0}, "method": "One cell of this glass, which learned potentials quenched from the melt and DFT then relaxed. One cell's values scatter about the glass's. Springs kept the hot anions from pairing. So fast a quench leaves more disorder than a real glass has, and the composition may really crystallise or unmix. VASP then calculated the cells in r²SCAN+rVV10 at one k-point, without spin. A cell counts as relaxed if no force is over 0.15 eV/Å. A learned potential proposes how the ions follow a strain or a field, and directions in which it slides are pinned. That can leave one cell's modulus a fifth too high. The moduli are Voigt's averages, an upper bound. Neighbours are counted within 1.32 times the cation's usual distance to its three nearest anions, and their means are over the cations. The mean bond length averages each kind of bond's median. The formation energy is from the elements' crystals and molecules, whose runs had their own cutoff and k-meshes, with no correction. The electrons' responses are plain r²SCAN's. The spectrum is of independent electrons on a finer mesh, with the empty bands raised by HSE06's shift. Tauc's line is fitted where α is 30,000 to 200,000 per cm, and no gap is given where it ends well below the cells' lowest transitions. The index is at 633 nm, from ε∞ in a finite field, with that spectrum's dispersion.", "check_against_measurements": {"summary": "Against measurements on dense films and bulk glasses of oxides and oxynitrides, this method's mean error, and its root-mean-square error in a change, were: density 1% low and 5% (45 cases); Young's modulus 18% low and 21% (29 cases); index 1% high and 3% (34 cases); dielectric constant κ 3% low and 37% (76 cases); Tauc gap 13% low and 23% (31 cases, and 1 with no value). Over amorphous materials of all sorts, they were 1% high and 2% for 50 bond lengths, and 1% high and 13% for 53 coordination numbers. No formation energy or thermal conductivity was compared.", "properties": {"density": {"bar": "met", "least_change_taken_as_resolved": "12%"}, "Young's modulus": {"bar": "missed, with an error in a change of 21% (23% among films), against a bar of 11% and 64% for predicting no change", "least_change_taken_as_resolved": "26%"}, "refractive index": {"bar": "missed, with an error in a change of 4.1% among films, against a bar of 3.5% and 19% for predicting no change", "least_change_taken_as_resolved": "7%"}, "dielectric constant κ": {"bar": "missed, with an error in a change of 37% (45% among films), against a bar of 15% and 90% for predicting no change", "least_change_taken_as_resolved": "57%"}, "Tauc gap": {"bar": "missed, with an error in a change of 23%, against a bar of 9% and 39% for predicting no change", "least_change_taken_as_resolved": "26%"}, "mean bond length": {"bar": "missed, with an error in a change of 2.7% among films, against a bar of 2% and 22% for predicting no change", "least_change_taken_as_resolved": "4%"}, "mean coordination number": {"bar": "missed, with an error in a change of 13% (15% among films), against a bar of 10% and 69% for predicting no change", "least_change_taken_as_resolved": "17%"}}}, "atoms_in_the_cell": {"Al": 14, "B": 26, "O": 60}, "density_g_per_cm3": 2.217, "youngs_modulus_gpa": 61.064, "mean_coordination": 3.55, "mean_bond_length_angstrom": 1.57, "formation_energy_ev_per_atom": -2.719, "static_dielectric_constant": 4.918, "refractive_index": 1.523, "tauc_gap_ev": 7.125, "bulk_modulus_gpa": 34.494, "shear_modulus_gpa": 25.339, "electronic_dielectric_constant": 2.291, "hse06_gap_between_levels_at_gamma_ev": 6.436, "failures": [], "structure_from_the_learned_potential": {"cubic_cell_side_angstrom": 10.726, "positions_angstrom": {"Al": [[3.034, 6.359, 1.49], [0.89, 2.356, 1.133], [3.87, 1.767, 10.158], [2.908, 7.208, 6.966], [6.525, 5.386, 7.974], [9.786, 0.722, 8.266], [0.374, 7.905, 3.109], [5.351, 8.406, 7.702], [9.399, 3.61, 7.964], [4.106, 5.206, 3.846], [7.68, 7.792, 3.497], [0.52, 6.628, 8.433], [1.102, 1.464, 6.637], [5.614, 10.22, 10.203]], "B": [[2.316, 6.628, 4.386], [0.981, 1.939, 3.781], [4.281, 7.597, 9.736], [2.379, 4.568, 7.951], [1.281, 9.5, 6.911], [6.021, 3.486, 0.625], [6.067, 5.804, 1.819], [9.032, 4.186, 5.138], [7.371, 1.982, 9.582], [6.994, 5.005, 4.013], [4.622, 2.474, 4.041], [7.25, 7.288, 5.956], [3.343, 3.531, 0.854], [5.716, 3.798, 5.727], [4.887, 0.02, 3.74], [0.678, 10.659, 2.508], [0.096, 10.371, 0.086], [8.683, 6.413, 8.736], [3.48, 9.677, 5.725], [0.701, 4.003, 9.584], [3.459, 2.578, 7.668], [6.6, 9.781, 2.09], [0.923, 7.809, 0.304], [6.837, 6.438, 10.344], [7.161, 10.699, 8.0], [9.339, 6.342, 4.79]], "O": [[0.044, 9.532, 2.773], [4.015, 8.63, 6.468], [0.526, 0.508, 1.187], [4.762, 6.042, 2.372], [6.551, 6.738, 0.91], [2.825, 4.704, 1.0], [3.2, 3.887, 7.133], [7.091, 6.079, 3.145], [10.645, 2.194, 7.758], [6.398, 4.428, 1.502], [0.887, 2.182, 5.088], [9.466, 7.337, 3.814], [1.401, 0.64, 3.393], [8.241, 5.153, 8.262], [5.98, 5.673, 9.597], [6.046, 4.116, 6.952], [2.018, 3.988, 9.155], [1.004, 6.901, 10.069], [4.668, 3.111, 0.522], [6.868, 2.722, 10.612], [6.484, 10.393, 0.919], [0.509, 9.09, 0.09], [3.896, 3.493, 3.552], [1.306, 7.385, 1.612], [3.281, 6.324, 5.339], [6.478, 7.052, 7.113], [0.629, 2.785, 2.778], [6.159, 9.92, 7.59], [6.786, 0.714, 9.235], [7.691, 9.028, 2.365], [2.605, 2.357, 0.621], [7.922, 4.074, 4.268], [6.921, 8.173, 5.034], [1.346, 7.53, 4.509], [9.047, 3.538, 6.257], [7.998, 6.952, 9.801], [10.59, 4.746, 8.769], [0.421, 10.519, 7.259], [9.634, 7.116, 8.115], [10.118, 0.249, 9.89], [5.354, 8.529, 9.584], [3.664, 7.309, 0.136], [4.023, 7.176, 8.403], [4.175, 10.402, 4.854], [1.415, 8.215, 7.404], [5.594, 9.818, 3.071], [4.82, 1.328, 3.326], [9.982, 5.165, 4.739], [2.151, 9.948, 5.919], [4.043, 0.115, 10.249], [8.444, 2.359, 8.87], [8.382, 0.041, 7.514], [8.316, 6.422, 5.729], [2.547, 5.92, 3.238], [5.761, 4.903, 4.709], [1.896, 5.814, 7.579], [0.206, 3.32, 10.618], [4.339, 2.494, 8.679], [5.285, 2.61, 5.271], [2.713, 1.551, 7.251]]}}, "structure_relaxed_by_dft": {"cubic_cell_side_angstrom": 10.664, "positions_angstrom": {"Al": [[3.012, 6.339, 1.496], [0.842, 2.379, 1.154], [3.836, 1.76, 10.136], [2.883, 7.151, 6.909], [6.454, 5.334, 7.929], [9.711, 0.759, 8.246], [0.403, 7.861, 3.135], [5.306, 8.361, 7.619], [9.332, 3.61, 7.906], [4.077, 5.129, 3.83], [7.687, 7.757, 3.481], [0.506, 6.619, 8.376], [1.108, 1.476, 6.63], [5.588, 10.165, 10.119]], "B": [[2.31, 6.54, 4.383], [0.978, 2.015, 3.801], [4.251, 7.552, 9.67], [2.356, 4.533, 7.893], [1.255, 9.46, 6.894], [5.981, 3.476, 0.643], [6.038, 5.802, 1.841], [9.01, 4.109, 5.083], [7.31, 1.972, 9.522], [6.981, 4.951, 3.965], [4.624, 2.4, 3.975], [7.221, 7.238, 5.922], [3.301, 3.525, 0.874], [5.69, 3.723, 5.682], [4.872, 10.611, 3.629], [0.68, 10.641, 2.553], [0.046, 10.344, 0.131], [8.616, 6.401, 8.657], [3.418, 9.607, 5.631], [0.676, 4.001, 9.531], [3.468, 2.551, 7.638], [6.634, 9.688, 2.025], [0.917, 7.794, 0.32], [6.784, 6.413, 10.291], [7.106, 10.65, 7.9], [9.319, 6.275, 4.781]], "O": [[0.095, 9.494, 2.839], [3.97, 8.575, 6.393], [0.476, 0.545, 1.231], [4.721, 6.018, 2.388], [6.498, 6.735, 0.915], [2.782, 4.7, 0.982], [3.192, 3.852, 7.084], [7.051, 6.066, 3.133], [10.603, 2.216, 7.752], [6.367, 4.415, 1.522], [0.903, 2.258, 5.111], [9.453, 7.277, 3.81], [1.403, 0.71, 3.419], [8.177, 5.133, 8.189], [5.933, 5.617, 9.563], [5.995, 4.057, 6.91], [1.996, 3.961, 9.1], [0.983, 6.892, 10.015], [4.628, 3.1, 0.547], [6.819, 2.696, 10.567], [6.522, 10.312, 0.856], [0.485, 9.072, 0.129], [3.875, 3.417, 3.502], [1.324, 7.368, 1.629], [3.304, 6.228, 5.318], [6.426, 6.994, 7.063], [0.602, 2.847, 2.792], [6.102, 9.878, 7.474], [6.716, 0.715, 9.147], [7.749, 8.984, 2.338], [2.559, 2.341, 0.646], [7.925, 4.027, 4.168], [6.935, 8.158, 5.017], [1.371, 7.473, 4.539], [8.968, 3.467, 6.207], [7.938, 6.936, 9.731], [10.514, 4.758, 8.711], [0.41, 10.482, 7.261], [9.562, 7.107, 8.026], [9.986, 0.272, 9.875], [5.326, 8.489, 9.493], [3.644, 7.28, 0.14], [3.997, 7.118, 8.334], [4.068, 10.266, 4.679], [1.399, 8.17, 7.38], [5.585, 9.671, 2.973], [4.87, 1.268, 3.25], [9.971, 5.105, 4.736], [2.104, 9.907, 5.883], [4.01, 0.105, 10.236], [8.379, 2.357, 8.806], [8.339, 0.06, 7.441], [8.26, 6.341, 5.682], [2.502, 5.831, 3.233], [5.749, 4.818, 4.661], [1.865, 5.777, 7.517], [0.167, 3.328, 10.568], [4.339, 2.489, 8.663], [5.265, 2.531, 5.222], [2.727, 1.513, 7.231]]}}, "run_times": ["melt and quench on the learned potential PET-MAD-S 1.6 (with VASP's single points, to correct its pressure), 6 runs (100 atoms): 6,626 to 6,949 s each on 4 vCPUs (AMD EPYC).", "r²SCAN+rVV10 relaxation in VASP, 6 runs (100 atoms): 188 to 558 s each on 16 vCPUs (AMD EPYC, Intel Xeon).", "r²SCAN response to a field in VASP, 4 runs (100 atoms): 695 to 1,172 s each on 16 vCPUs (AMD EPYC, Intel Xeon).", "r²SCAN response to a field in VASP (again, by damped steps, as the Born charges had missed their sum rule) (100 atoms): 1,668 s on 16 vCPUs (AMD EPYC).", "r²SCAN+rVV10 force constants in VASP, 4 runs (100 atoms): 382 to 650 s each on 16 vCPUs (AMD EPYC, Intel Xeon).", "r²SCAN+rVV10 elastic constants in VASP, 6 runs (100 atoms): 567 to 838 s each on 16 vCPUs (AMD EPYC, Intel Xeon).", "HSE06 levels in VASP, 4 runs (100 atoms): 76 to 130 s each on 16 vCPUs (AMD EPYC, Intel Xeon).", "r²SCAN optical spectrum in VASP, 4 runs (100 atoms): 345 to 564 s each on 16 vCPUs (AMD EPYC, Intel Xeon)."]}